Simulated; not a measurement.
{"formula": "K2AlF5·H2O", "space_group": "Cmcm", "property": "point defect", "of": {"defect": "Si on Al's site"}, "method": {"name": "HSE06 supercell at one k-point, with the atoms held where r²SCAN left them after a search in PBEsol, and corrected for its size", "program": "VASP 6.6.1, with our DFT code for the band gap and the permittivities, and pydefect 0.10.1 for the correction"}, "notes": ["Charges from +1 to −1 were calculated, in a supercell of 88 atoms whose images lie 11.0 Å apart. There, at one mean-value k-point, away from Γ, VASP relaxed twelve defect structures with PBEsol, and then, with r²SCAN, the best at each charge that the defect held. A relaxation stops, often at its first step in the second functional, once it is predicted to gain under 4 meV more in the first or 8 meV in the second, and that gain is counted. One that runs out of steps may have up to 50 meV left. The size correction (after Kumagai and Oba) uses a static permittivity of 5.5 to 6.1 by axis.", "Only the nearest neighbours are listed, so longer bonds may be left out.", "The remaining notes are on the crystal's structure and ground state.", "The gap in r²SCAN is typically 20 to 30% too narrow, by our tests."], "caution": "Some of these results are doubtful; see the notes after them.", "values": {"host_band_gap_eV": 8.35, "stable_charges": [1, -1], "transition_levels": [{"charges": "+1/-1", "above_valence_band_eV": 6.93, "below_conduction_band_eV": 1.42}]}, "structure": {"cell": {"a": 9.045, "b": 7.992, "c": 7.489}, "sites": [["K", "8g", 0.2161, 0.2809, 0.25], ["Al", "4a", 0, 0, 0], ["O", "4c", 0, 0.5315, 0.25], ["H", "8f", 0, 0.3938, 0.6474], ["F", "4c", 0, 0.0016, 0.25], ["F", "8e", 0.1967, 0, 0], ["F", "8f", 0, 0.2238, 0.5]], "relaxed_in": "r²SCAN", "starting_structure": "a measured one from the Crystallography Open Database"}, "ground_state": {"method": "r²SCAN", "program": "our DFT code", "energy_above_hull_meV_per_atom": 0, "magnetic_order": "none"}, "notes_on_the_results": {"notes": ["VASP then ran HSE06 on three of the defect's structures and on the perfect cell, with the atoms held. Those are the states that were stable in r²SCAN or might become so, and the hybrid hasn't tested any other charge. The valence-band top is the perfect cell's highest level, moved by r²SCAN's step from its k-point to the true top, and the gap of 8.4 eV is HSE06's by our DFT code.", "As the Fermi level rises through the gap, the defect's charge goes from +1 to −1. (+1/−1) lies 6.93 eV above the valence-band top and 1.42 eV below the conduction-band bottom. It takes more than one electron at once (negative U), and there the charge 0 lies 0.80 eV higher.", "Counting from the valence-band top, the study from r²SCAN's energies, in the same gap, has (+1/0) at 6.17 eV; (0/−1) unsettled at 7.56 eV. That study's energy at a charge of 0 isn't plain r²SCAN's, whose self-interaction tends to spread a carrier. The trapped electron's energy is taken from its orbital, as calculated in the same structure without that carrier. Not all of that study's levels are settled.", "At a charge of +1, it has 6 F at 1.68 to 1.75 Å, where Al had 6 F at 1.78 to 1.87 Å. At a charge of −1, it has 5 F at 1.71 to 2.08 Å, where Al had 6 F at 1.78 to 1.87 Å (of which 1 F is now 3.15 Å away), and one F atom has moved 1.4 Å away from the defect's site.", "With self-interaction taken out, the study in r²SCAN traps an electron 2.18 eV from the conduction-band bottom, at a charge of 0. Methods can differ by half an eV or more on such a carrier, even on one structure.", "HSE06 often makes so wide a gap too narrow, by a few tenths of an eV or, in the widest, by over 2 eV, so levels may lie further from one edge or both than is given, and one just inside the true gap may be missed."], "on_the_method": {"known_error": "Twenty donors' levels were 0.13 eV from measured ones on average, but the eight deeper than 0.1 eV were 0.3 off and the worst 1.2."}}, "run_times": {"this_property": ["Our DFT code, r²SCAN single point (22 atoms, 36 k-points): 26 s on 4 vCPUs (Intel Xeon).", "Our DFT code, HSE06 single point (22 atoms, 3×3×3 k-mesh): 17 s on 16 vCPUs (AMD EPYC).", "Our DFT code, r²SCAN single point with band energies (22 atoms, 64 k-points, bands at 4 k-points): 22 s on 4 vCPUs (Intel Xeon).", "Our DFT code, r²SCAN DFPT Γ-point phonons, permittivity and Born charges with their ground state (22 atoms, 36 k-points, further k-points of its own for the field's response): 30 s on 16 vCPUs (AMD EPYC).", "pydefect, finite-size charge corrections, 19 runs: 1 to 5 s each on 4 vCPUs, summing to 45 s.", "Its runs, timed or not, include those on the perfect crystal, and the semilocal search for the defect's structures."]}}